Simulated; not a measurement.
{"title": "Infrared bands before and after a step. First ligand exchange, on β-Si₃N₄(0001) with 6.0 NH₂ and 6.0 NH per nm²: Hf(MeCp)₂Me(OMe) binds at N–H and loses Me as CH₄", "sort": "first ligand exchange", "process": "Steps of this sort occur in a precursor's half-cycle of atomic layer deposition. These molecules and this surface are one of many combinations that were calculated for comparison, and need not be a working process.", "equation": "N–H* + Hf(MeCp)₂Me(OMe) → N–Hf(MeCp)₂(OMe)* + CH₄", "notation": "A star marks what is bound to the surface. MeCp is methylcyclopentadienyl, Me is methyl and OMe is methoxo.", "surface": "β-Si₃N₄(0001) with 6.0 NH₂ and 6.0 NH per nm²", "molecules": ["Hf(MeCp)₂Me(OMe), methoxo(methyl)bis(methylcyclopentadienyl)hafnium", "CH₄, methane"], "series": [{"series": "on several surfaces: Hf(MeCp)₂Me(OMe) binds at X–H and loses Me as CH₄", "what_changes": "the surface", "here": "β-Si₃N₄(0001) with 6.0 NH₂ and 6.0 NH per nm²"}, {"series": "on β-Si₃N₄(0001) with 6.0 NH₂ and 6.0 NH per nm²: M(MeCp)₂Me(OMe) binds at N–H and loses Me as CH₄", "what_changes": "the central atom M", "here": "Hf"}], "method": {"structures": "The slab was cut from the bulk crystal, with five atomic planes. Its lowest layers are held at the bulk's places, and their cut bonds are capped with H. Its top was annealed with the learned potential PET-MAD-S 1.6, and r²SCAN+rVV10 then chose among several forms. The cell has r²SCAN+rVV10's own lattice constants. The crystal's own narrow channels run straight through the slab, to its held back. A learned potential (or in a few steps a rule) proposed the step's product, and r²SCAN+rVV10 in our DFT code relaxed it and the surface before the step. Lower forms may exist. The periodic cell is 13.16 by 13.16 Å at 120°, with about 10 Å of vacuum along z. For this record each method relaxed all but the 60 held atoms again, in that same cell, by our quasi-Newton optimiser on VASP's forces, to 0.015 eV/Å unless a doubt says otherwise.", "dft": "Plane-wave PAW DFT in VASP 6.6.1, with a cutoff of 520 eV, the Γ point alone, Gaussian smearing of 0.01 eV, a dipole correction, and no spin unless a note says so. A value is r²SCAN+rVV10's unless it names another method.", "vibrations": "Each method's force constants are from central differences of its forces, at ±0.03 Å, or ±0.015 Å for an H on C, N, O, F or another H. Only the atoms whose positions are listed move: the added and the reacting groups, some other groups whose bond to H the step stretches, shortens or turns, and some of the atoms that hold them. The others are held in place, and atoms that a translation of the slab relates share their constants.", "bands": "A band gathers nearby modes with one assignment, and gives their summed intensity and their mean wavenumber, weighted by the intensities of r²SCAN+rVV10's modes. Another method's modes, and those with every moving H replaced by D, are matched by overlap, and left out where that is poor. Modes under 300 cm⁻¹ aren't given, nor the slab's own, nor most that are dark because like groups move out of phase. A band's coupling is the kinetic energy that the held neighbours would have as free masses, as a share of its own. It's stated from 4%, where the band is less sure, and the band is left out from 8%, or from 30% for a ligand's own motion. Some that are given still lie among the slab's own phonons, and would mix with them.", "assignments": "Our code makes the assignments, by each bond's share of the potential energy and the bends' kinetic energies. Shares are rough for bends, and for bonds in a ring or a bridge, so a name with a share under half is unsure too. “On” lists a group's bonded neighbours, and a dash says nothing of a bond's order. Symmetric and antisymmetric compare a bridge's bonds to like atoms, and otherwise the like bonds of the atom that is named first. A skeletal bend changes the directions of the named atom's bonds to heavy atoms. Its share is scaled down above 1100 cm⁻¹, where such motion is mostly recoil. A group is called hydrogen-bonded if its H points towards a C, N, O or F within 2.2 Å, and weakly so within 2.6 Å. Those limits are 2.3 and 2.9 Å for a heavier chalcogen or halogen, and 1.8 and 2.05 Å for a hydride. A force constant is the Cartesian one between the bond's two atoms, along the bond, and not a valence one.", "intensities": "An intensity is the usual double-harmonic one, per mole of cells, for only the named directions of the field. The normal one is from the slope of the whole cell's dipole, so it includes the slab's screening, and is that for a field in the vacuum. That slope is found from the forces in fields of ±0.1 V/Å in PBEsol, and otherwise from the displacements. The in-plane one sums both directions, from PBEsol's Born charges by perturbation theory, with no dipole correction. These are rough on so few k-points, and what their sum misses zero by is taken off the slab's own heavy atoms. ", "anharmonicity": "“With anharmonicity” is an estimate for stretches of H, which takes each bond as a Morse oscillator whose exponent is from DFT's forces at ±0.06 Å, with one exponent for all of a carbon's H. It's rough for hydrogen-bonded groups."}, "known_errors": ["Against 27 measured bands of groups on oxides and nitrides, mostly as powders or films, r²SCAN+rVV10's wavenumbers (with anharmonicity for stretches of H, and otherwise harmonic) are a median 1.5% off, or 27 cm⁻¹, with 11 too high. 25 are within 6%, and the worst is 9% off. Of 24 differences of 20 cm⁻¹ or more between like bands, 19 have the right sign, and their median error is 60%. 2 more measured bands couldn't be matched with a calculated one. 1 hadn't finished, and couldn't turn the verdict. That missed our marks, which were a median of 2.5%, nine in ten within 6%, four signs in five, and differences to 50%.", "Intensities weren't checked on surfaces. In 21 measured bands of 8 small gases, r²SCAN+rVV10's are a median 18% off, and lie between 0.7 and 1.6 times the measured ones, which are themselves unsure by 10 to 20%.", "On 10 structures, letting one more shell of atoms move moved the bands above 1200 cm⁻¹ by a median of under 0.1% (at most 0.9%), and moved or split the lower ones by a median 0.7% (at most 7.4%). The former's intensities of over 10 km/mol changed by a median of under 1% (at most 87%).", "On 10 structures, a cutoff of 800 eV with finer grids (or on a metal a finer k-mesh and semicore shells) moved the bands above 1200 cm⁻¹ by a median 0.4% (at most 0.9%), and moved or split the lower ones by a median 0.2% (at most 2.1%). The former's intensities of over 10 km/mol changed by a median 3% (at most 25%).", "Wavenumbers are unscaled, and are for this one structure at rest, with its periodic images moving in phase. Overtones, Fermi resonances, line widths, temperature, other conformers and sites, and coupling to groups that are held are all left out."], "before_the_step": {"moving_atoms": "Si₄N₄H₈", "modes_given": "20 of 48", "bands": [{"assignment": "antisymmetric N–H stretch of weakly hydrogen-bonded NH₂ on Si", "at": "N134 N143 N144 N152", "modes": 4, "harmonic_per_cm": {"r²SCAN+rVV10": 3600, "rev-vdW-DF2": 3491, "PBEsol": 3509}, "with_anharmonicity_per_cm": 3441, "harmonic_with_D_per_cm": 2654, "bond_Å": {"r²SCAN+rVV10": 1.011, "rev-vdW-DF2": 1.021, "PBEsol": 1.023}, "force_constant_eV_per_Å2": 41.8, "hydrogen_bond": "2.24 Å from H to N"}, {"assignment": "symmetric N–H stretch of weakly hydrogen-bonded NH₂ on Si", "at": "N134 N143 N144 N152", "modes": 4, "harmonic_per_cm": {"r²SCAN+rVV10": 3498, "rev-vdW-DF2": 3391, "PBEsol": 3367}, "with_anharmonicity_per_cm": 3339, "harmonic_with_D_per_cm": 2529, "normal_intensity_km_per_mol": {"r²SCAN+rVV10": 0.0, "rev-vdW-DF2": 0.1, "PBEsol": 7.6}, "bond_Å": {"r²SCAN+rVV10": 1.011, "rev-vdW-DF2": 1.021, "PBEsol": 1.023}, "force_constant_eV_per_Å2": 41.8, "hydrogen_bond": "2.24 Å from H to N"}, {"assignment": "scissor of NH₂ on Si", "at": "N134 N143 N144 N152", "modes": 4, "harmonic_per_cm": {"r²SCAN+rVV10": 1531, "rev-vdW-DF2": 1481, "PBEsol": 1443}, "range_per_cm": [1523, 1534], "by_field_per_cm": {"normal": 1533, "in_plane": 1525}, "harmonic_with_D_per_cm": 1149}, {"assignment": "rock of NH₂ on Si", "at": "N134 N143 N144 N152", "modes": 4, "harmonic_per_cm": {"r²SCAN+rVV10": 877, "rev-vdW-DF2": 864, "PBEsol": 870}, "range_per_cm": [873, 909], "by_field_per_cm": {"normal": 898, "in_plane": 877}, "harmonic_with_D_per_cm": 701}, {"assignment": "Si–N stretch of NH₂ on Si", "at": "N134 N143 N144 N152", "mixed_with": "motion of the slab's own bonds (14%)", "modes": 4, "harmonic_per_cm": {"r²SCAN+rVV10": 836, "rev-vdW-DF2": 810, "PBEsol": 827}, "range_per_cm": [833, 847], "by_field_per_cm": {"normal": 847, "in_plane": 834}, "harmonic_with_D_per_cm": 794, "bond_Å": {"r²SCAN+rVV10": 1.728, "rev-vdW-DF2": 1.741, "PBEsol": 1.732}, "force_constant_eV_per_Å2": 20.2}], "strongest_left_out_for_their_coupling": ["torsion of NH₂ on Si", "wag of NH₂ on Si"], "agreement": "rev-vdW-DF2's wavenumbers lie a mean 2.8% below r²SCAN+rVV10's, and it agrees on the order of 2 of 2 pairs of bands 20 to 200 cm⁻¹ apart. PBEsol's wavenumbers lie a mean 2.8% below r²SCAN+rVV10's, and it agrees on the order of 2 of 2 pairs of bands 20 to 200 cm⁻¹ apart."}, "after_the_step": {"moving_atoms": "HfSi₄C₁₃H₂₄N₄O", "modes_given": "89 of 141", "bands": [{"assignment": "antisymmetric N–H stretch of hydrogen-bonded NH₂ on Si", "at": "N144", "modes": 1, "harmonic_per_cm": {"r²SCAN+rVV10": 3601, "rev-vdW-DF2": 3492, "PBEsol": 3507}, "with_anharmonicity_per_cm": 3441, "harmonic_with_D_per_cm": 2654, "normal_intensity_km_per_mol": {"r²SCAN+rVV10": 1.9, "rev-vdW-DF2": 2.1, "PBEsol": 6.1}, "bond_Å": {"r²SCAN+rVV10": 1.011, "rev-vdW-DF2": 1.02, "PBEsol": 1.023}, "force_constant_eV_per_Å2": 41.8, "hydrogen_bond": "2.11 Å from H to N"}, {"assignment": "antisymmetric N–H stretch of weakly hydrogen-bonded NH₂ on Si", "at": "N143 N152", "modes": 2, "harmonic_per_cm": {"r²SCAN+rVV10": 3594, "rev-vdW-DF2": 3486, "PBEsol": 3490}, "range_per_cm": [3588, 3599], "with_anharmonicity_per_cm": 3435, "harmonic_with_D_per_cm": 2649, "bond_Å": {"r²SCAN+rVV10": 1.012, "rev-vdW-DF2": 1.021, "PBEsol": 1.023}, "force_constant_eV_per_Å2": 41.7, "hydrogen_bond": "2.30 Å from H to N or O"}, {"assignment": "symmetric N–H stretch of hydrogen-bonded NH₂ on Si", "at": "N144", "modes": 1, "harmonic_per_cm": {"r²SCAN+rVV10": 3492, "rev-vdW-DF2": 3382, "PBEsol": 3308}, "with_anharmonicity_per_cm": 3330, "harmonic_with_D_per_cm": 2525, "normal_intensity_km_per_mol": {"r²SCAN+rVV10": 0.6, "rev-vdW-DF2": 0.2, "PBEsol": 0.4}, "bond_Å": {"r²SCAN+rVV10": 1.011, "rev-vdW-DF2": 1.02, "PBEsol": 1.025}, "force_constant_eV_per_Å2": 41.6, "hydrogen_bond": "2.11 Å from H to N"}, {"assignment": "symmetric N–H stretch of weakly hydrogen-bonded NH₂ on Si", "at": "N143 N152", "modes": 2, "harmonic_per_cm": {"r²SCAN+rVV10": 3487, "rev-vdW-DF2": 3382, "PBEsol": 3374}, "range_per_cm": [3466, 3496], "by_field_per_cm": {"normal": 3481, "in_plane": 3489}, "with_anharmonicity_per_cm": 3328, "harmonic_with_D_per_cm": 2520, "bond_Å": {"r²SCAN+rVV10": 1.013, "rev-vdW-DF2": 1.022, "PBEsol": 1.024}, "force_constant_eV_per_Å2": 41.3, "hydrogen_bond": "2.33 Å from H to N or O"}, {"assignment": "N–H stretch of hydrogen-bonded NH on Hf and Si", "at": "N134", "modes": 1, "harmonic_per_cm": {"r²SCAN+rVV10": 3312, "rev-vdW-DF2": 3200, "PBEsol": 3155}, "with_anharmonicity_per_cm": 3134, "harmonic_with_D_per_cm": 2416, "bond_Å": {"r²SCAN+rVV10": 1.027, "rev-vdW-DF2": 1.038, "PBEsol": 1.042}, "force_constant_eV_per_Å2": 36.0, "hydrogen_bond": "2.05 Å from H to N"}, {"assignment": "C–H stretch of CH on two C and Hf", "at": "C161 C164 C165 C166 C174 C177 C178 C179", "modes": 8, "harmonic_per_cm": {"r²SCAN+rVV10": 3223, "rev-vdW-DF2": 3143, "PBEsol": 3144}, "range_per_cm": [3190, 3246], "by_field_per_cm": {"normal": 3211, "in_plane": 3225}, "with_anharmonicity_per_cm": 3098, "harmonic_with_D_per_cm": 2388, "normal_intensity_km_per_mol": {"r²SCAN+rVV10": 5.8, "rev-vdW-DF2": 5.0, "PBEsol": 11}, "in_plane_intensity_km_per_mol": {"PBEsol": 77}, "bond_Å": {"r²SCAN+rVV10": 1.081, "rev-vdW-DF2": 1.089, "PBEsol": 1.091}, "force_constant_eV_per_Å2": 33.4}, {"assignment": "antisymmetric C–H stretch of CH₃ on C", "at": "C163 C176", "modes": 4, "harmonic_per_cm": {"r²SCAN+rVV10": 3087, "rev-vdW-DF2": 3002, "PBEsol": 3020}, "range_per_cm": [3061, 3110], "by_field_per_cm": {"normal": 3099, "in_plane": 3084}, "with_anharmonicity_per_cm": 2958, "harmonic_with_D_per_cm": 2285, "normal_intensity_km_per_mol": {"r²SCAN+rVV10": 10, "rev-vdW-DF2": 10, "PBEsol": 6.9}, "in_plane_intensity_km_per_mol": {"PBEsol": 35}, "bond_Å": {"r²SCAN+rVV10": 1.093, "rev-vdW-DF2": 1.102, "PBEsol": 1.103}, "force_constant_eV_per_Å2": 29.7}, {"assignment": "antisymmetric C–H stretch of CH₃ on O", "at": "C191", "mixed_with": "symmetric C–H stretch of CH₃ on C (18%)", "modes": 2, "harmonic_per_cm": {"r²SCAN+rVV10": 3018, "rev-vdW-DF2": 2939, "PBEsol": 2940}, "range_per_cm": [3008, 3034], "by_field_per_cm": {"normal": 3026, "in_plane": 3011}, "with_anharmonicity_per_cm": 2885, "harmonic_with_D_per_cm": 2239, "normal_intensity_km_per_mol": {"r²SCAN+rVV10": 35, "rev-vdW-DF2": 23, "PBEsol": 20}, "in_plane_intensity_km_per_mol": {"PBEsol": 54}, "bond_Å": {"r²SCAN+rVV10": 1.098, "rev-vdW-DF2": 1.106, "PBEsol": 1.109}, "force_constant_eV_per_Å2": 28.2}, {"assignment": "symmetric C–H stretch of CH₃ on C", "at": "C163 C176", "mixed_with": "antisymmetric C–H stretch of CH₃ on O (18%)", "modes": 2, "harmonic_per_cm": {"r²SCAN+rVV10": 3012, "rev-vdW-DF2": 2934, "PBEsol": 2945}, "range_per_cm": [3008, 3015], "with_anharmonicity_per_cm": 2882, "harmonic_with_D_per_cm": 2167, "normal_intensity_km_per_mol": {"r²SCAN+rVV10": 14, "rev-vdW-DF2": 22, "PBEsol": 20}, "in_plane_intensity_km_per_mol": {"PBEsol": 42}, "bond_Å": {"r²SCAN+rVV10": 1.094, "rev-vdW-DF2": 1.103, "PBEsol": 1.104}, "force_constant_eV_per_Å2": 29.5}, {"assignment": "symmetric C–H stretch of CH₃ on O", "at": "C191", "modes": 1, "harmonic_per_cm": {"r²SCAN+rVV10": 2950, "rev-vdW-DF2": 2873, "PBEsol": 2866}, "with_anharmonicity_per_cm": 2816, "harmonic_with_D_per_cm": 2113, "normal_intensity_km_per_mol": {"r²SCAN+rVV10": 4.6, "rev-vdW-DF2": 4.4, "PBEsol": 5.7}, "in_plane_intensity_km_per_mol": {"PBEsol": 120}, "bond_Å": {"r²SCAN+rVV10": 1.099, "rev-vdW-DF2": 1.108, "PBEsol": 1.111}, "force_constant_eV_per_Å2": 27.8}, {"assignment": "bend of CH on two C and Hf", "at": "C174 C177", "share_percent": 37, "mixed_with": "C–C stretch of CH on two C and Hf (34%); C–C stretch of CH₃ on C (15%)", "modes": 1, "harmonic_per_cm": {"r²SCAN+rVV10": 1534, "rev-vdW-DF2": 1497, "PBEsol": 1505}, "harmonic_with_D_per_cm": 1490, "normal_intensity_km_per_mol": {"r²SCAN+rVV10": 0.5, "rev-vdW-DF2": 0.6, "PBEsol": 1.0}, "in_plane_intensity_km_per_mol": {"PBEsol": 16}}, {"assignment": "scissor of NH₂ on Si", "at": "N143 N144 N152", "modes": 3, "harmonic_per_cm": {"r²SCAN+rVV10": 1525, "rev-vdW-DF2": 1475, "PBEsol": 1437}, "range_per_cm": [1521, 1528], "harmonic_with_D_per_cm": 1141}, {"assignment": "C–C stretch of CH on two C and Hf", "at": "C161 C164", "share_percent": 38, "mixed_with": "bend of CH on two C and Hf (27%); C–C stretch of CH₃ on C (16%)", "modes": 1, "harmonic_per_cm": {"r²SCAN+rVV10": 1524, "rev-vdW-DF2": 1489, "PBEsol": 1496}, "harmonic_with_D_per_cm": 1483, "normal_intensity_km_per_mol": {"r²SCAN+rVV10": 0.5, "rev-vdW-DF2": 3.4, "PBEsol": 3.5}, "in_plane_intensity_km_per_mol": {"PBEsol": 3.5}, "bond_Å": {"r²SCAN+rVV10": 1.414, "rev-vdW-DF2": 1.42, "PBEsol": 1.418}, "force_constant_eV_per_Å2": 28.9}, {"assignment": "antisymmetric deformation of CH₃ on O", "at": "C191", "share_percent": 44, "mixed_with": "antisymmetric deformation of CH₃ on C (29%)", "modes": 2, "harmonic_per_cm": {"r²SCAN+rVV10": 1485, "rev-vdW-DF2": 1439, "PBEsol": 1414}, "range_per_cm": [1473, 1488], "harmonic_with_D_per_cm": 1070, "normal_intensity_km_per_mol": {"r²SCAN+rVV10": 3.6, "rev-vdW-DF2": 5.5, "PBEsol": 4.0}, "in_plane_intensity_km_per_mol": {"PBEsol": 16}}, {"assignment": "antisymmetric deformation of CH₃ on C", "at": "C163 C176", "share_percent": 53, "mixed_with": "umbrella of CH₃ on O (17%); antisymmetric deformation of CH₃ on O (16%)", "modes": 5, "harmonic_per_cm": {"r²SCAN+rVV10": 1476, "rev-vdW-DF2": 1432, "PBEsol": 1405}, "range_per_cm": [1462, 1495], "by_field_per_cm": {"normal": 1489, "in_plane": 1471}, "harmonic_with_D_per_cm": 1062, "normal_intensity_km_per_mol": {"r²SCAN+rVV10": 12, "rev-vdW-DF2": 9.2, "PBEsol": 13}, "in_plane_intensity_km_per_mol": {"PBEsol": 36}}, {"assignment": "C–C stretch of CH on two C and Hf", "at": "C161 C164 C165 C166 C174 C177 C178 C179", "share_percent": 52, "mixed_with": "bend of CH on two C and Hf (25%)", "modes": 6, "harmonic_per_cm": {"r²SCAN+rVV10": 1407, "rev-vdW-DF2": 1376, "PBEsol": 1380}, "range_per_cm": [1384, 1434], "harmonic_with_D_per_cm": 1362, "normal_intensity_km_per_mol": {"r²SCAN+rVV10": 2.5, "rev-vdW-DF2": 1.6, "PBEsol": 8.9}, "in_plane_intensity_km_per_mol": {"PBEsol": 25}, "bond_Å": {"r²SCAN+rVV10": 1.414, "rev-vdW-DF2": 1.419, "PBEsol": 1.417}, "force_constant_eV_per_Å2": 29.3}, {"assignment": "umbrella of CH₃ on C", "at": "C163 C176", "share_percent": 78, "modes": 2, "harmonic_per_cm": {"r²SCAN+rVV10": 1394, "rev-vdW-DF2": 1361, "PBEsol": 1337}, "normal_intensity_km_per_mol": {"r²SCAN+rVV10": 0.9, "rev-vdW-DF2": 1.4, "PBEsol": 1.8}, "in_plane_intensity_km_per_mol": {"PBEsol": 2.2}}, {"assignment": "C–C stretch of CH on two C and Hf", "at": "C165 C166", "share_percent": 39, "mixed_with": "bend of CH on two C and Hf (27%); C–C stretch of CH₃ on C (22%)", "modes": 1, "harmonic_per_cm": {"r²SCAN+rVV10": 1267, "rev-vdW-DF2": 1240, "PBEsol": 1248}, "harmonic_with_D_per_cm": 1220, "normal_intensity_km_per_mol": {"r²SCAN+rVV10": 0.0, "rev-vdW-DF2": 0.0, "PBEsol": 0.2}, "in_plane_intensity_km_per_mol": {"PBEsol": 0.5}, "bond_Å": {"r²SCAN+rVV10": 1.416, "rev-vdW-DF2": 1.421, "PBEsol": 1.418}, "force_constant_eV_per_Å2": 29.0}, {"assignment": "bend of CH on two C and Hf", "at": "C161 C164 C165 C166 C174 C177 C178 C179", "share_percent": 64, "modes": 3, "harmonic_per_cm": {"r²SCAN+rVV10": 1260, "rev-vdW-DF2": 1228, "PBEsol": 1217}, "range_per_cm": [1252, 1272], "harmonic_with_D_per_cm": 1044, "normal_intensity_km_per_mol": {"r²SCAN+rVV10": 1.2, "rev-vdW-DF2": 1.0, "PBEsol": 1.2}, "in_plane_intensity_km_per_mol": {"PBEsol": 9.6}}, {"assignment": "rock of CH₃ on O", "at": "C191", "modes": 2, "harmonic_per_cm": {"r²SCAN+rVV10": 1178, "rev-vdW-DF2": 1142, "PBEsol": 1127}, "range_per_cm": [1171, 1179], "harmonic_with_D_per_cm": 912, "normal_intensity_km_per_mol": {"r²SCAN+rVV10": 0.0, "rev-vdW-DF2": 0.0, "PBEsol": 0.2}}, {"assignment": "O–C stretch of CH₃ on O", "at": "C191", "modes": 1, "harmonic_per_cm": {"r²SCAN+rVV10": 1141, "rev-vdW-DF2": 1111, "PBEsol": 1153}, "normal_intensity_km_per_mol": {"r²SCAN+rVV10": 1.3, "rev-vdW-DF2": 1.2, "PBEsol": 3.4}, "bond_Å": {"r²SCAN+rVV10": 1.397, "rev-vdW-DF2": 1.404, "PBEsol": 1.392}, "force_constant_eV_per_Å2": 22.6}, {"assignment": "bend of NH on Hf and Si", "at": "N134", "share_percent": 80, "modes": 1, "harmonic_per_cm": {"r²SCAN+rVV10": 1097, "rev-vdW-DF2": 1071, "PBEsol": 1070}}, {"assignment": "bend of CH on two C and Hf", "at": "C161 C164 C165 C166 C174 C177 C178 C179", "share_percent": 61, "mixed_with": "C–C stretch of CH on two C and Hf (25%)", "modes": 6, "harmonic_per_cm": {"r²SCAN+rVV10": 1080, "rev-vdW-DF2": 1052, "PBEsol": 1046}, "range_per_cm": [1051, 1108], "by_field_per_cm": {"normal": 1085, "in_plane": 1079}}, {"assignment": "rock of CH₃ on C", "at": "C163 C176", "share_percent": 77, "modes": 2, "harmonic_per_cm": {"r²SCAN+rVV10": 1042, "rev-vdW-DF2": 1011, "PBEsol": 995}, "range_per_cm": [1041, 1046], "harmonic_with_D_per_cm": 860}, {"assignment": "rock of CH₃ on C", "at": "C163 C176", "share_percent": 65, "modes": 2, "harmonic_per_cm": {"r²SCAN+rVV10": 989, "rev-vdW-DF2": 962, "PBEsol": 949}, "range_per_cm": [987, 993], "harmonic_with_D_per_cm": 777, "normal_intensity_km_per_mol": {"r²SCAN+rVV10": 0.7, "rev-vdW-DF2": 0.6, "PBEsol": 0.4}}, {"assignment": "rock of NH₂ on Si", "at": "N143 N144 N152", "modes": 3, "harmonic_per_cm": {"r²SCAN+rVV10": 914, "rev-vdW-DF2": 898, "PBEsol": 896}, "range_per_cm": [907, 929], "harmonic_with_D_per_cm": 727}, {"assignment": "bend of CH on two C and Hf", "at": "C161 C165 C166 C178 C179", "share_percent": 67, "modes": 5, "harmonic_per_cm": {"r²SCAN+rVV10": 898, "rev-vdW-DF2": 873, "PBEsol": 870}, "range_per_cm": [871, 965], "by_field_per_cm": {"normal": 880, "in_plane": 907}}, {"assignment": "Si–N stretch of NH on Hf and Si", "at": "N134", "share_percent": 50, "modes": 1, "harmonic_per_cm": {"r²SCAN+rVV10": 881, "rev-vdW-DF2": 852, "PBEsol": 859}, "bond_Å": {"r²SCAN+rVV10": 1.722, "rev-vdW-DF2": 1.735, "PBEsol": 1.731}, "force_constant_eV_per_Å2": 17.7}, {"assignment": "skeletal bend at CH on two C and Hf", "at": "C161 C164 C165 C174 C177 C178", "share_percent": 44, "mixed_with": "bend of CH on two C and Hf (29%)", "modes": 2, "harmonic_per_cm": {"r²SCAN+rVV10": 868, "rev-vdW-DF2": 842, "PBEsol": 839}, "normal_intensity_km_per_mol": {"r²SCAN+rVV10": 1.4, "rev-vdW-DF2": 13, "PBEsol": 6.3}}, {"assignment": "Si–N stretch of NH₂ on Si", "at": "N143 N144 N152", "share_percent": 66, "mixed_with": "motion of the slab's own bonds (16%)", "modes": 3, "harmonic_per_cm": {"r²SCAN+rVV10": 855, "rev-vdW-DF2": 829, "PBEsol": 841}, "range_per_cm": [836, 865], "by_field_per_cm": {"normal": 865, "in_plane": 855}, "harmonic_with_D_per_cm": 811, "bond_Å": {"r²SCAN+rVV10": 1.723, "rev-vdW-DF2": 1.735, "PBEsol": 1.727}, "force_constant_eV_per_Å2": 20.6}, {"assignment": "bend of CH on two C and Hf", "at": "C164 C165 C166 C174 C177 C178 C179", "modes": 5, "harmonic_per_cm": {"r²SCAN+rVV10": 815, "rev-vdW-DF2": 789, "PBEsol": 788}, "range_per_cm": [786, 830], "harmonic_with_D_per_cm": 637}, {"assignment": "C–C stretch of CH₃ on C", "at": "C163", "share_percent": 40, "mixed_with": "skeletal bend at C on three C and Hf (27%)", "modes": 1, "harmonic_per_cm": {"r²SCAN+rVV10": 641, "rev-vdW-DF2": 626, "PBEsol": 629}, "harmonic_with_D_per_cm": 583, "normal_intensity_km_per_mol": {"r²SCAN+rVV10": 0.5, "rev-vdW-DF2": 0.4, "PBEsol": 0.0}, "bond_Å": {"r²SCAN+rVV10": 1.495, "rev-vdW-DF2": 1.5, "PBEsol": 1.494}, "force_constant_eV_per_Å2": 21.9}, {"assignment": "skeletal bend at C on three C and Hf", "at": "C162 C175", "share_percent": 41, "mixed_with": "skeletal bend at CH on two C and Hf (19%)", "modes": 3, "harmonic_per_cm": {"r²SCAN+rVV10": 637, "rev-vdW-DF2": 616, "PBEsol": 620}, "range_per_cm": [631, 645], "harmonic_with_D_per_cm": 567}, {"assignment": "skeletal bend at C on three C and Hf", "at": "C162 C175", "share_percent": 35, "mixed_with": "skeletal bend at CH on two C and Hf (27%)", "coupling_percent": 8, "modes": 4, "harmonic_per_cm": {"r²SCAN+rVV10": 344, "rev-vdW-DF2": 331, "PBEsol": 332}, "range_per_cm": [338, 348], "harmonic_with_D_per_cm": 308}], "strongest_left_out_for_their_coupling": ["skeletal bend at CH on two C and Hf", "wag of NH₂ on Si", "torsion of NH₂ on Si", "Hf–O stretch of O on C and Hf", "bend of NH on Hf and Si", "skeletal bend at Si on four N"], "agreement": "rev-vdW-DF2's wavenumbers lie a mean 2.8% below r²SCAN+rVV10's, and it agrees on the order of 84 of 84 pairs of bands 20 to 200 cm⁻¹ apart. PBEsol's wavenumbers lie a mean 3.0% below r²SCAN+rVV10's, and it agrees on the order of 83 of 84 pairs of bands 20 to 200 cm⁻¹ apart."}, "difference_spectrum": {"about": "r²SCAN+rVV10's harmonic spectrum of the moving groups alone, after the step less before, for a field along the normal, with Gaussian lines 20 cm⁻¹ wide at half height. These are its largest peaks above 1020 cm⁻¹ that come from the bands given, each as the km/mol of one line of the same height. A band that only shifts makes a loss beside a gain, though one of the two can be too low or too weak to be listed. Gases aren't included. Nor are any groups that were held, whose intensities can change by as much or more, as an adsorbate screens or turns them.", "peaks": [{"per_cm": 3595, "mostly": "antisymmetric N–H stretch of weakly hydrogen-bonded NH₂ on Si"}, {"per_cm": 3496, "mostly": "symmetric N–H stretch of weakly hydrogen-bonded NH₂ on Si"}, {"per_cm": 3466, "mostly": "symmetric N–H stretch of weakly hydrogen-bonded NH₂ on Si"}, {"per_cm": 3312, "mostly": "N–H stretch of hydrogen-bonded NH on Hf and Si"}, {"per_cm": 3103, "gain": 8.7, "mostly": "antisymmetric C–H stretch of CH₃ on C"}, {"per_cm": 3033, "mostly": "antisymmetric C–H stretch of CH₃ on O"}, {"per_cm": 3009, "gain": 24, "mostly": "antisymmetric C–H stretch of CH₃ on O"}, {"per_cm": 1536, "mostly": "scissor of NH₂ on Si"}, {"per_cm": 1517, "mostly": "scissor of NH₂ on Si"}, {"per_cm": 1491, "gain": 12, "mostly": "antisymmetric deformation of CH₃ on C"}, {"per_cm": 1097, "mostly": "bend of NH on Hf and Si"}, {"per_cm": 1052, "mostly": "bend of CH on two C and Hf"}], "held_groups": "By PBEsol's forces in fields of ±0.1 V/Å, and with each bond as a local mode, the held bonds' stretches' summed normal intensity goes from 220 to 208 km/mol for 19 N–H."}, "run_times": ["r²SCAN+rVV10 relaxation in VASP, after a rough warm-up in PBEsol, 2 runs (159 to 190 atoms): 837 to 1,353 s each on 32 vCPUs (AMD EPYC, Intel Xeon).", "r²SCAN+rVV10 force constants and dipole derivatives by finite differences in VASP, after a rough warm-up in PBEsol, 21 runs (159 to 190 atoms): 1,017 to 11,239 s each on 32 vCPUs (AMD EPYC, Intel Xeon).", "rev-vdW-DF2 relaxation in VASP, after a rough warm-up in PBEsol, 2 runs (159 to 190 atoms): 1,133 to 2,049 s each on 16 vCPUs (AMD EPYC, Intel Xeon).", "rev-vdW-DF2 force constants and dipole derivatives by finite differences in VASP, after a rough warm-up in PBEsol, 16 runs (159 to 190 atoms): 921 to 11,425 s each on 16 vCPUs (AMD EPYC, Intel Xeon).", "PBEsol relaxation in VASP, after a rough warm-up in PBEsol, 2 runs (159 to 190 atoms): 748 to 1,227 s each on 16 vCPUs (AMD EPYC).", "PBEsol force constants and dipole derivatives by finite differences in VASP, after a rough warm-up in PBEsol, 16 runs (159 to 190 atoms): 555 to 8,242 s each on 16 vCPUs (AMD EPYC, Intel Xeon).", "PBEsol Born charges by perturbation theory in VASP, after a rough warm-up in PBEsol, 2 runs (159 to 190 atoms): 4,001 to 9,407 s each on 16 vCPUs (AMD EPYC).", "PBEsol forces in two fields along the normal in VASP, after a rough warm-up in PBEsol, 2 runs (159 to 190 atoms): 367 to 722 s each on 16 vCPUs (AMD EPYC)."]}